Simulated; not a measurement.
{"formula": "Ge(TeO3)2", "space_group": "P2_1/c", "property": "point defect", "of": {"defect": "interstitial Te"}, "method": {"name": "HSE06 supercell at one k-point, with the atoms held where r²SCAN left them after a search in PBEsol, and corrected for its size", "program": "VASP 6.6.1, with our DFT code for the band gap and the permittivities, and pydefect 0.10.1 for the correction", "known_error": "This sort of defect wasn't checked systematically, but donors' levels deeper than 0.1 eV were 0.3 eV from measured ones on average, and anion vacancies' 0.5 eV."}, "notes": ["Charges from +4 to −2 were calculated, in a supercell of 72 atoms whose images lie 10.5 Å apart. There, at one mean-value k-point, away from Γ, VASP relaxed 23 defect structures with PBEsol, and then, with r²SCAN, the best at each charge that the defect held. A relaxation stops, often at its first step in the second functional, once it is predicted to gain under 4 meV more in the first or 8 meV in the second, and that gain is counted. One that runs out of steps may have up to 50 meV left. The size correction (after Kumagai and Oba) uses a static permittivity of 7.6 to 9.2 by axis.", "Each charge's spin was chosen at a k-point that splits degenerate levels, and in PBEsol unless another came close there, so a higher one may be the true one. Only its likeliest places were calculated, so a lower one may have been missed. Only the nearest neighbours are listed, so longer bonds may be left out.", "The remaining notes are on the crystal's structure and ground state.", "The gap in r²SCAN is typically 20 to 30% too narrow, by our tests."], "caution": "Some of these results are doubtful; see the notes after them.", "structure": {"cell": {"a": 5.249, "b": 7.129, "c": 8.955, "beta": 124.51}, "sites": [["Ge", "2a", 0, 0, 0], ["Te", "4e", 0.3, 0.1565, 0.7804], ["O", "4e", 0.1867, 0.0877, 0.2383], ["O", "4e", 0.2742, 0.7076, 0.588], ["O", "4e", 0.2882, 0.1477, 0.9887]], "relaxed_in": "r²SCAN", "starting_structure": "a measured one from the Crystallography Open Database"}, "values": {"host_band_gap_eV": 5.38, "stable_charges": [4, 2, 1, 0, -2], "further_charges_may_be_stable": true, "transition_levels": [{"charges": "+4/+2", "above_valence_band_eV": 1.06, "below_conduction_band_eV": 4.32}, {"charges": "+2/+1", "above_valence_band_eV": 2.63, "below_conduction_band_eV": 2.75}, {"charges": "+1/0", "above_valence_band_eV": 2.66, "below_conduction_band_eV": 2.72}, {"charges": "0/-2", "above_valence_band_eV": 4.93, "below_conduction_band_eV": 0.45}]}, "ground_state": {"method": "r²SCAN", "program": "our DFT code", "energy_above_hull_meV_per_atom": 0, "magnetic_order": "none"}, "notes_on_the_results": {"notes": ["VASP then ran HSE06 on seven of the defect's structures and on the perfect cell, with the atoms held. Those are the states that were stable in r²SCAN or might become so, and the hybrid hasn't tested any other charge. The valence-band top is the perfect cell's highest level, moved by r²SCAN's step from its k-point to the true top, and the gap of 5.4 eV is HSE06's by our DFT code. These values leave out spin–orbit coupling, which narrows the ground state's gap by 0.09 eV.", "As the Fermi level rises through the gap, the defect's charge goes from +4 to +2, then +1, then 0, then −2. (+4/+2) lies 1.06 eV above the valence-band top and 4.32 eV below the conduction-band bottom. It takes more than one electron at once (negative U), and there the charge +3 lies 0.35 eV higher. (+2/+1) lies 2.63 eV above the valence-band top and 2.75 eV below the conduction-band bottom. (+1/0) lies 2.66 eV above the valence-band top and 2.72 eV below the conduction-band bottom. (0/−2) lies 4.93 eV above the valence-band top and 0.45 eV below the conduction-band bottom. It takes more than one electron at once (negative U), and there the charge −1 lies 0.20 eV higher.", "Counting from the valence-band top, the study from r²SCAN's energies, in the same gap, has (+4/+2) at 1.00 eV; (+2/+1) at 2.54 eV; (+1/0) at 2.66 eV; (0/−2) at 4.85 eV.", "At a charge of +4, it has 4 O at 1.95 to 2.20 Å, and one O atom has moved 1.1 Å towards it. At a charge of +2, it has 3 O at 1.89 to 2.29 Å, and one Te atom has moved 1.4 Å away from it. At a charge of +1, with one unpaired electron and 72% of the atoms' spin on one Te, it has 2 O at 2.23 Å. At a charge of 0, it has 2 O at 2.22 Å. At a charge of −2, it has 4 O at 2.57 to 2.89 Å and 2 Te at 2.58 to 3.07 Å.", "At a charge of −2, HSE06 leaves a force of 0.8 eV/Å, net of any in the perfect cell, on an atom, so that state might gain up to some tenths of an eV by relaxing.", "At a charge of +4 and +2 at least one starting structure didn't settle, or rearranged the whole cell, and is left out. The search stops at a charge of +4, though the defect has more electrons to lose. So a level may be missing where the Fermi level is low.", "The charge +1 is stable by only 0.02 eV, which is within this method's error, so it may not be stable at all. In the study in r²SCAN, the last electron at a charge of −2 is bound hardly more deeply, if at all, than one that traps itself in the perfect crystal, which gains 0.77 eV with its self-interaction avoided. So it may belong or pass to the host, and that charge may not be stable. HSE06 often makes so wide a gap too narrow, by a few tenths of an eV or, in the widest, by over 2 eV, so levels may lie further from one edge or both than is given, and one just inside the true gap may be missed."]}, "run_times": {"this_property": ["Our DFT code, r²SCAN single point (18 atoms, 36 k-points): 9 s on 4 vCPUs (AMD EPYC).", "Our DFT code, HSE06 single point with band energies (18 atoms, 24 k-points, bands at 4 k-points): 73 s on 16 vCPUs (AMD EPYC).", "Our DFT code, r²SCAN single point with band energies (18 atoms, 64 k-points, bands at 4 k-points): 19 s on 4 vCPUs (AMD EPYC).", "Our DFT code, r²SCAN DFPT Γ-point phonons, permittivity and Born charges with their ground state (18 atoms, 36 k-points, further k-points of its own for the field's response): 38 s on 16 vCPUs (AMD EPYC).", "pydefect, finite-size charge corrections, 31 runs: 2 to 3 s each on 4 vCPUs, summing to 70 s.", "Its runs, timed or not, include those on the perfect crystal, and the semilocal search for the defect's structures."]}}